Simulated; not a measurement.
{"formula": "La2OSe2", "space_group": "Ibam", "property": "elastic stiffness", "method": {"name": "r²SCAN, from the stresses under strains of about 1% with the atoms relaxed, at 0 K", "program": "dft", "known_error": "In our tests of r²SCAN on semiconductors and insulators without moments, the bulk modulus was typically 6% from the measured one (167 crystals), and the shear modulus 4%, mostly too high (57)."}, "notes": ["The constants are the independent ones, in Voigt's notation, with x along a and y in the plane of a and b.", "The first three moduli are a polycrystal's, as Hill's means of Reuss's and Voigt's bounds, and they give the sound speeds and the Debye temperature. The hydrostatic bulk modulus is a single crystal's, in the limit of zero pressure. The minimum conductivity is Cahill's estimate of what vibrations alone would carry in the same solid fully disordered, at high temperature, and isn't the crystal's.", "An elastically stable crystal can still have unstable vibrations.", "The remaining notes are on the crystal's structure and ground state.", "The gap in r²SCAN is typically 20 to 30% too narrow, by our tests."], "caution": "The crystal's structure or ground state is in some doubt; see the notes after the results.", "structure": {"cell": {"a": 6.611, "b": 12.179, "c": 6.087}, "sites": [["La", "8j", 0.2017, 0.1052, 0], ["O", "4a", 0, 0, 0.25], ["Se", "8j", 0.1684, 0.3542, 0]], "relaxed_in": "r²SCAN", "starting_structure": "a calculated one from the Alexandria database"}, "values": {"bulk_modulus_GPa": 73.8, "shear_modulus_GPa": 28.9, "young_modulus_GPa": 76.7, "poisson_ratio": 0.33, "elastically_stable": true, "elastic_constants_GPa": {"C11": 80.5, "C12": 73.6, "C13": 48.6, "C22": 136, "C23": 44.9, "C33": 135, "C44": 27.1, "C55": 36.4, "C66": 32.4}, "density_g_per_cm3": 6.12, "hydrostatic_bulk_modulus_GPa": 71.4, "bulk_modulus_bounds_GPa": [71.4, 76.2], "shear_modulus_bounds_GPa": [26.3, 31.5], "universal_anisotropy_index": 1.0, "bulk_over_shear_modulus": 2.55, "young_moduli_along_x_y_z_GPa": [35.8, 68.8, 106], "linear_compressibilities_along_x_y_z_per_TPa": [9.05, 1.22, 3.73], "longitudinal_sound_speed_km_per_s": 4.28, "transverse_sound_speed_km_per_s": 2.17, "mean_sound_speed_km_per_s": 2.44, "debye_temperature_K": 250, "minimum_lattice_thermal_conductivity_W_per_m_K": 0.57}, "ground_state": {"method": "r²SCAN", "program": "dft", "energy_above_hull_meV_per_atom": 6, "magnetic_order": "none"}, "notes_on_the_results": {"notes": ["The remaining notes are on the crystal's structure and ground state.", "The crystal lies 6 meV per atom above another structure of this formula, one from the Materials Project in space group P2_1/c."]}, "run_times": {"this_property": ["r²SCAN relaxation in a fixed cell for the elastic constants, 6 runs (10 atoms, 75 k-points): from 11 s (4 steps) to 15 s (5 steps) on 16 vCPUs (AMD EPYC), summing to 77 s.", "r²SCAN relaxation in a fixed cell for the elastic constants (10 atoms, 75 k-points, 2 steps): 15 s on 4 vCPUs (Intel Xeon).", "Together these used 22 vCPU-minutes."]}}